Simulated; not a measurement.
{"formula": "Ni2CoFe3(PO4)6", "space_group": "R3", "property": "magnetic moments under pressure", "method": {"name": "r²SCAN+U (U = 2.4 eV on Ni, 2.3 eV on Co and 2.5 eV on Fe), from cells of slightly less and more volume with the shape and atoms relaxed, at 0 K", "program": "dft", "known_error": "In our tests of r²SCAN on three strongly magnetic metals, the net moment's fall with pressure was within 12% of the measured one in two of them, but three times too small in YFe₂, and in 29 crystals whose d ln m/d ln V was 1 or more, another meta-GGA found no magnetic order in half, and typically differed by a factor of two in the rest."}, "notes": ["The remaining notes are on the crystal's structure and ground state.", "r²SCAN+U can choose the wrong magnetic order, or give one to a crystal that really has none."], "caution": "The crystal's structure or ground state is in some doubt; see the notes after the results.", "structure": {"cell": {"a": 8.534, "c": 20.332}, "sites": [["Ni", "3a", 0, 0, -0.0001], ["Ni", "3a", 0, 0, 0.4987], ["Co", "3a", 0, 0, 0.1426], ["Fe", "3a", 0, 0, 0.3543], ["Fe", "3a", 0, 0, 0.6428], ["Fe", "3a", 0, 0, 0.8553], ["P", "9b", 0.0001, 0.2958, 0.2481], ["P", "9b", 0, 0.7032, 0.7492], ["O", "9b", 0.0107, 0.2015, 0.3099], ["O", "9b", 0.0135, 0.8343, 0.4245], ["O", "9b", 0.0054, 0.8053, 0.8111], ["O", "9b", 0.0162, 0.1813, 0.9249], ["O", "9b", 0.1405, 0.675, 0.3542], ["O", "9b", 0.1408, 0.4648, 0.8527], ["O", "9b", 0.1678, 0.4861, 0.239], ["O", "9b", 0.1682, 0.6816, 0.7405]], "relaxed_in": "r²SCAN+U (U = 2.4 eV on Ni, 2.3 eV on Co and 2.5 eV on Fe)", "starting_structure": "a calculated one from the Alexandria database"}, "values": {"log_moment_slope_with_log_volume": 1.47, "hydrostatic_bulk_modulus_GPa": 116}, "ground_state": {"method": "r²SCAN+U", "program": "dft", "energy_above_hull_meV_per_atom": 79, "magnetic_order": "ferromagnetic", "kind_of_order_is_decided_in_this_method": false}, "notes_on_the_results": {"notes": ["With 2% less and more volume (steps of 0.02 in ln V), and the shape and atoms relaxed, in the same magnetic order, the pressure changes by +2.42 and −2.21 GPa, which is a bulk modulus of 116 GPa. Each 1% of volume changes a by 0.27% and c by 0.46%.", "The integral of the spin density's size, which is 0.62 μB per atom, changes by −2.77% when squeezed and by +3.13% when stretched, so d ln m/d ln V is 1.47. The net moment changes by −0.682 and +0.747 μB per formula unit.", "The remaining notes are on the crystal's structure and ground state.", "The ground state's Fermi level lies about 0.2 eV below a gap of about 1.3 eV, with 2 holes between them for every 36 atoms.", "The crystal comes out as a metal with its U, which suits insulators: a U favours moments, and an order of charges or orbitals that would open a gap can be missed."]}, "run_times": {"this_property": ["r²SCAN+U relaxation in a fixed cell, 5 runs (36 atoms, 6×6×6 k-mesh, spin-polarised): from 1.9 min (3 steps) to 4.4 min (6 steps) on 16 vCPUs (AMD EPYC), summing to 15 min."]}}